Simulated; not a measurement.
{"formula": "Na3AlH6", "space_group": "Fm-3m", "property": "spin–orbit splittings at the band edges", "method": {"name": "r²SCAN with spin–orbit coupling", "program": "dft", "known_error": "In our tests on 11 semiconductors with no atom heavier than tellurium, r²SCAN's split-off energies were typically 5% under the measured ones (in Carrier and Wei, arXiv:cond-mat/0403409), while its gaps are usually too narrow, and its spin splittings have had only one test against measurement (Sakano et al., arXiv:1205.3005)."}, "notes": ["The bands, and so the gap, were made self-consistent with spin–orbit coupling, with no atom moved.", "The crystal has an inversion, which with time reversal keeps every level twofold, so no band's spins are split.", "The remaining notes are on the crystal's structure and ground state.", "The gap in r²SCAN is typically 20 to 30% too narrow, by our tests."], "values": {"r²SCAN_gap_without_the_coupling_eV": 3.13, "r²SCAN_gap_with_the_coupling_eV": 3.13, "valence_top_at": "X", "conduction_bottom_at": "Γ", "valence_spin_splitting_meV": 0, "valence_spin_splitting_coefficient_α_eV_Å": 0, "conduction_spin_splitting_meV": 0, "conduction_spin_splitting_coefficient_α_eV_Å": 0}, "structure": {"cell": {"a": 7.686}, "sites": [["Na", "4a", 0, 0, 0], ["Na", "8c", 0.25, 0.25, 0.25], ["Al", "4b", 0.5, 0.5, 0.5], ["H", "24e", 0.2742, 0, 0]], "relaxed_in": "r²SCAN", "starting_structure": "a calculated one from the Materials Cloud three-dimensional crystals database, as copied in the data set Massive Atomic Diversity"}, "ground_state": {"method": "r²SCAN", "program": "dft", "energy_above_hull_meV_per_atom": 34, "magnetic_order": "none"}, "notes_on_the_results": {"notes": ["Without the coupling, neither edge is a threefold level that lies clear of the other bands, so no split-off energy is given.", "The remaining notes are on the crystal's structure and ground state.", "The crystal lies 34 meV per atom above another structure of this formula, a measured one (COD 1521855) in space group P2_1/c."]}, "run_times": {"this_property": ["r²SCAN+SOC single point with band energies (10 atoms, 5×5×5 k-mesh, with a search for the band edges over many further k-points): 4 s on 16 vCPUs (AMD EPYC)."]}}